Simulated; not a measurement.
{"formula": "Ni6PdCu5", "space_group": "Immm", "property": "magnetic ground state among collinear orders", "method": {"name": "r²SCAN", "program": "dft", "known_error": "On metals of V to Ni other than oxides and halides in our tests, it told rightly whether a magnet has a net moment or is an antiferromagnet in 82 of 96, made strong magnets' net moments 14% too large on average, and gave moments to 13 of 22 that have no magnetic order. Its competing phases and elements may have used any of our builds. Put on one zero, their energies agreed within 0.13 meV per atom in nine of ten, but about one magnetic run in fifty ended in another state."}, "notes": ["The moments are spins alone, and a site's is that within a sphere whose radius is about 0.4 of its atom's shortest bond.", "A label such as Ni1 counts that element's sites, in the structure's order.", "Moments that are too large can reverse the polarisation's sign, as they do in iron.", "In our tests r²SCAN made most magnetic metals' net moments too large, a few by over half. A weak moment can be several times too large, and even a large one may not be real."], "caution": "Some of these results are doubtful; see the notes after them.", "values": {"magnetic_order": "ferromagnetic", "kind_of_order_is_decided_in_this_method": true, "net_moment_μB_per_formula_unit": 3.23, "magnetisation_T": 0.28, "site_moments_μB": {"Ni1": 0.56, "Ni2": 0.51, "Pd": 0.22, "Cu1": 0.03}, "spin_polarisation_at_fermi_level_percent": -65, "list_of_orders": [{"order": "parallel spins", "energy_meV_per_magnetic_atom": 0}, {"order": "spins opposed in all of the Ni2–Ni2 pairs at 2.47 Å, none of the Ni1–Ni2 pairs at 2.52 Å, none of the Ni1–Ni1 pairs at 3.50 Å and none at 3.53 Å (0.3 to 0.6 μB on Ni)", "energy_meV_per_magnetic_atom": 5.0}, {"order": "spins opposed in none of the Ni2–Ni2 pairs at 2.47 Å, half of the Ni1–Ni2 pairs at 2.52 Å, none of the Ni1–Ni1 pairs at 3.50 Å and none at 3.53 Å (0.1 μB on Pd)", "energy_meV_per_magnetic_atom": 9.1}]}, "structure": {"cell": {"a": 3.528, "b": 7.181, "c": 10.652}, "sites": [["Ni", "4g", 0, 0.2562, 0], ["Ni", "8l", 0, 0.2474, 0.3314], ["Pd", "2b", 0, 0.5, 0.5], ["Cu", "2c", 0.5, 0.5, 0], ["Cu", "4i", 0, 0, 0.1713], ["Cu", "4j", 0.5, 0, 0.3335]], "relaxed_in": "r²SCAN", "starting_structure": "a calculated one from the Alexandria database"}, "ground_state": {"method": "r²SCAN", "program": "dft", "energy_above_hull_meV_per_atom": 104}, "notes_on_the_results": {"notes": ["By their coarse meshes of k-points, the list's energies can be several meV off.", "The polarisation is averaged over about 0.1 eV, and is negative since it favours the minority spin.", "This is the lowest state found from 34 collinear starts. The list's distances and energies, per Ni, are from rougher runs with fewer k-points, on the structure relaxed from parallel spins. With the two compared states relaxed and with the full k-points, the best other state lies 9.0 meV per Ni higher. The list leaves out further states, from +13.1 up."]}}